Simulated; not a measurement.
{"formula": "Y8C3OSe4", "space_group": "R-3m", "property": "relaxed structure and formation energy", "method": {"name": "r²SCAN", "program": "dft", "known_error": "On compounds other than oxides and halides in our tests, it missed measured formation enthalpies by 0.06 eV per atom and volumes by 1.6% on average. Its competing phases and elements may have used any of our builds. Put on one zero, their energies agreed within 0.13 meV per atom in nine of ten, but about one magnetic run in fifty ended in another state."}, "notes": ["A learned potential took the relaxation's first steps, and DFT finished it. No distortion of lower symmetry was looked for, except any that an order of spins or orbitals brings, so the crystal may be unstable against one.", "The hull is built from a list of measured and predicted phases of these elements, in the same method. Most of those were relaxed by a learned potential and then loosely by DFT, which in a few left the potential's cell as it was.", "In our tests the cohesive energies of 22 transition metals missed by 0.4 eV per atom on average, and a compound carries its elements' errors in proportion.", "The states at the Fermi level are averaged over about 0.1 eV.", "A label such as Y1 counts that element's sites, in the structure's order.", "Our list of phases has no other structure of this formula, so none was compared."], "structure": {"cell": {"a": 7.481, "c": 19.541}, "sites": [["Y", "6c", 0, 0, 0.2354], ["Y", "18h", 0.1632, 0.8368, 0.0988], ["C", "9d", 0.5, 0, 0.5], ["O", "3b", 0, 0, 0.5], ["Se", "3a", 0, 0, 0], ["Se", "9e", 0.5, 0, 0]], "relaxed_in": "r²SCAN", "before_relaxation": {"source": "a calculated one from the Alexandria database", "space_group": "R-3m", "cell": {"a": 7.502, "c": 19.622}, "sites": [["Y", "6c", 0, 0, 0.2354], ["Y", "18h", 0.1631, 0.8369, 0.0989], ["C", "9d", 0.5, 0, 0.5], ["O", "3b", 0, 0, 0.5], ["Se", "3a", 0, 0, 0], ["Se", "9e", 0.5, 0, 0]]}}, "values": {"formation_energy_eV_per_atom": -1.706, "energy_above_hull_meV_per_atom": 23, "cohesive_energy_eV_per_atom": 6.0, "band_gap_eV": 0.0, "states_at_fermi_level_per_eV_per_atom": 0.25, "unenhanced_sommerfeld_coefficient_mJ_per_K2_per_mol_of_atoms": 0.6, "density_g_per_cm3": 5.68, "volume_Å3_per_atom": 19.73, "magnetic_order": "none", "dimensions_of_bonding": 3, "is_polar": false, "nearest_neighbours_Å": {"Y–C": 2.52, "Y–O": 2.57, "Y–Se": 2.86}, "neighbours": {"Y1": "3 C at 2.54 Å, 3 Se at 2.89 Å and 3 Y at 3.40 Å [YC₃Se₃ octahedron, angles 81 to 95°]", "Y2": "2 C at 2.52 Å, 1 O at 2.57 Å, 3 Se (1 at 2.86 and 2 at 2.91 Å) and 3 Y (1 at 3.40 and 2 at 3.45 Å) [YC₂OSe₃ octahedron, angles 80 to 96°]", "C": "6 Y (4 at 2.52 and 2 at 2.54 Å)", "O": "6 Y at 2.57 Å", "Se1": "6 Y at 2.86 Å", "Se2": "6 Y (2 at 2.89 and 4 at 2.91 Å)"}, "lowest_mixture_of_other_formulas": [{"formula": "Y3CSe2", "space_group": "Fddd", "share_of_atoms": 0.562, "formation_energy_eV_per_atom": -1.649, "structure_is_by_analogy": true}, {"formula": "Y2CSe", "space_group": "R-3m", "share_of_atoms": 0.25, "formation_energy_eV_per_atom": -1.41, "structure_is_from": "Alexandria"}, {"formula": "Y3CO2", "space_group": "Immm", "share_of_atoms": 0.188, "formation_energy_eV_per_atom": -2.398, "structure_is_from": "Alexandria"}], "energy_above_that_mixture_meV_per_atom": 23}, "notes_on_the_results": {"notes": ["Through its 3 C and 3 Se, Y1 shares edges with 12 Y, and corners with 6 Y (Y–C/Se–Y 180°). Through its 2 C, 1 O and 3 Se, Y2 shares edges with 12 Y, and corners with 6 Y (Y–C/O/Se–Y 180°).", "The formation energy is relative to hcp Y (ferromagnetic in r²SCAN, unlike the real metal; the moments lower that metal by about 40 meV per Y atom), graphite, O₂ molecules and trigonal Se.", "The relaxed crystal is itself among the listed phases, one from Alexandria.", "No lower state came from starting with parallel spins."]}, "run_times": {"relaxation_and_ground_state": ["The learned potential PET-MAD, first guess at the structure, which DFT may not use (16 atoms): 12 s on 4 vCPUs (Intel Xeon).", "r²SCAN single point, 2 runs (16 atoms): 14 s (5×5×5 k-mesh, light settings) and 21 s (3×3×3 k-mesh, spin-polarised) on 4 vCPUs (AMD EPYC).", "r²SCAN single point, 3 runs (16 atoms): from 9 s (5×5×5 k-mesh, spin-polarised, light settings) to 18 s (9×9×9 k-mesh) on 16 vCPUs (AMD EPYC), summing to 38 s.", "r²SCAN relaxation (16 atoms, 5×5×5 k-mesh, 5 steps): 10 s on 16 vCPUs (AMD EPYC).", "r²SCAN single point with band energies (16 atoms, 162 k-points, bands at 101 k-points): 16 s on 16 vCPUs (AMD EPYC).", "Together these used 20 vCPU-minutes."]}}